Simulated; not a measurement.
{"formula": "SrCaF4", "space_group": "R-3m", "property": "point defect", "of": {"defect": "Ca on Sr's site"}, "method": {"name": "r²SCAN supercell at one k-point, searched from several starting structures in PBEsol, corrected for its size, and set against HSE06's band edges", "program": "VASP 6.6.1, with our DFT code for the band edges and the permittivity, and pydefect 0.10.1 for the correction"}, "notes": ["Charges from +2 to −2 were calculated, in a supercell of 66 atoms whose images lie 10.5 Å apart. There, at one mean-value k-point, away from Γ, VASP relaxed 15 defect structures with PBEsol, and then, with r²SCAN, the best at each charge that the defect held. A relaxation stops, often at its first step in the second functional, once it is predicted to gain under 4 meV more in the first or 8 meV in the second, and that gain is counted. One that runs out of steps may have up to 50 meV left. The size correction (after Kumagai and Oba) uses a static permittivity of 6.8 to 7.6 by axis.", "An electron that might trap itself beside it wasn't sought. Only the nearest neighbours are listed, so longer bonds may be left out. HSE06 often makes so wide a gap too narrow, by a few tenths of an eV or, in the widest, by over 2 eV, so levels may lie further from one edge or both than is given, and one just inside the true gap may be missed. The edges' error also passes into the formation energies of charged states, and of those with a shallow or localised carrier.", "The remaining notes are on the crystal's structure and ground state.", "The gap of a halide in r²SCAN is typically 25 to 35% too narrow, by our tests."], "caution": "Some of these results are doubtful; see the notes after them.", "values": {"host_band_gap_eV": 9.04, "stable_charges": [0], "transition_levels": [], "formation_energy_with_fermi_level_at_valence_band_top_eV": {"0": -0.02}, "formation_energy_with_fermi_level_in_mid_gap_eV": -0.02, "growth_for_these_energies": {"favours_the_defect": "most", "chemical_potentials_from_elements_at_0_K_eV": {"Ca": -10.55, "Sr": -10.54}, "in_equilibrium_with": ["the phases into which the crystal would decompose, in its place", "solid CaF₂ from the Materials Project", "solid SrF₂ from the Materials Project"]}}, "structure": {"cell": {"a": 3.979, "c": 19.408}, "sites": [["Sr", "3a", 0, 0, 0], ["Ca", "3b", 0, 0, 0.5], ["F", "6c", 0, 0, 0.1292], ["F", "6c", 0, 0, 0.3794]], "relaxed_in": "r²SCAN", "starting_structure": "a calculated one from the Alexandria database"}, "ground_state": {"method": "r²SCAN", "program": "our DFT code", "energy_above_hull_meV_per_atom": 15, "magnetic_order": "none"}, "notes_on_the_results": {"notes": ["Aligned by the mean electrostatic potential, HSE06's valence-band top lies 1.04 eV below r²SCAN's, and its conduction-band bottom 0.37 eV above r²SCAN's, whose gap is 7.62 eV with the supercell's settings. Unless it is said below, a deep level stays put while those edges move, so its depth changes by that edge's shift.", "At a charge of 0, it has 8 F at 2.37 to 2.44 Å, where Sr had 8 F at 2.47 to 2.51 Å. At a charge of +1 the defect has the localised hole. It is shared by two F, which close from 2.74 to 1.98 Å and hold 53% and 44% of its orbital.", "These energies put the crystal 15 meV per atom above its competing phases of other formulas, which is within the functional's error, so it is taken as level with them, which narrows the chemical potentials' range or fixes them.", "The following capture's numbers are only for information, and aren't settled, since the energy of one of its two charges isn't. At a charge of +1 the defect can capture an electron from the conduction-band bottom, which frees 6.89 eV. The atoms then move, by 4.1 amu^½ Å in mass-weighted distance, and give 2.84 eV to phonons, so the emission peaks at 4.05 eV. Of that relaxation, 0.58 eV is the correction for the cell's size, mostly for the ions' polarisation beyond it. The motion and its forces are only those within the cell. By the forces that set off that motion, the phonons' mean energy is 52 meV, and so the Huang–Rhys factor is 55. That makes the band 0.90 eV wide at half its height in the cold, and 1.03 eV at 300 K. The two states' parabolas cross 1.4 eV up, which is the classical barrier to capture without light. Any error in HSE06's gap passes into these energies.", "A hole traps itself beside it by 2.15 eV, and in the perfect crystal by 2.08 eV, so the defect hardly binds it, and the energy and levels at a charge of +1 aren't counted.", "These numbers aren't settled, and are only for information. With the Fermi level at the valence-band top, the formation energy came out at −2.17 eV at a charge of +1. A localised carrier's energy is from an orbital of the distorted cell without it, and moves with its band edge from r²SCAN to HSE06. Counted from the valence-band top, the runs put the level (+1/0) at 2.15 eV.", "F₂ is taken as no richer than at 1000 K and 1 bar, and all else is at 0 K. When neutral it costs about nothing, so it mixes freely with the host.", "Another form of this crystal is 1 meV per atom lower, so this one may be unstable to a distortion that this supercell can't hold."], "on_the_method": {"known_error": "This sort of defect wasn't checked systematically, but donors' levels deeper than 0.1 eV were 0.4 eV from measured ones on average, and anion vacancies' 0.6 eV; formation energies were 0.5 eV off for Schottky and Frenkel pairs, nearly all in halides, and a like calculation of neutral oxygen vacancies was 0.8 eV off."}}, "run_times": {"this_property": ["Our DFT code, r²SCAN single point (6 atoms, 108 k-points): 5 s on 4 vCPUs (Intel Xeon).", "Our DFT code, HSE06 single point with band energies (6 atoms, 64 k-points, bands at 1 k-point): 9 s on 16 vCPUs (AMD EPYC).", "Our DFT code, r²SCAN single point with band energies (6 atoms, 256 k-points, bands at 4 k-points): 8 s on 4 vCPUs (Intel Xeon).", "Our DFT code, r²SCAN DFPT Γ-point phonons, permittivity and Born charges with their ground state (6 atoms, 108 k-points, further k-points of its own for the field's response): 30 s on 4 vCPUs (Intel Xeon).", "pydefect, finite-size charge corrections, 17 runs: 2 to 3 s each on 4 vCPUs (AMD EPYC), summing to 50 s.", "Its runs, timed or not, include those on the perfect crystal, and any on an element, but not those behind its hull of competing phases."]}}